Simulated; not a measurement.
{"formula": "Ba4Ru3O10", "space_group": "Cmce", "property": "relaxed structure and ground state", "method": {"name": "PBE0", "program": "dft", "in_general": "The crystal is relaxed with density functional theory in a plane-wave PAW code, using PBE0, a hybrid functional with a quarter of exact exchange, with spin. DFT starts from a learned potential's guess (PET-MAD or PET-OMat) where that lies near the starting structure, and from the starting structure too where the guess goes far. A few collinear magnetic orders are tried wherever a moment survives, and the relaxation keeps the starting symmetry unless such an order lowers it. All this is at 0 K, for perfectly ordered crystals, without zero-point energy, spin–orbit coupling, a Hubbard U or long-range dispersion forces. Here r²SCAN relaxes each crystal first and searches its magnetic orders. PBE0 then relaxes it again on a coarser k-mesh, and its energy is corrected to the usual mesh by the change that r²SCAN shows between the two. In HSE06, where we tested it, that leaves an error of about 2 meV per atom in an insulator, and up to 20 in a metal. Where both functionals give a crystal no moments and a gap of over 0.15 eV, and r²SCAN shows that the coarser mesh displaces its structure, that is corrected in the same way."}, "values": {"volume_Å3_per_atom": 14.65, "density_g_per_cm3": 6.75, "formation_energy_eV_per_atom": -2.022, "band_gap_eV": 2.4, "least_direct_gap_eV": 2.4, "magnetic_order": "antiferromagnetic", "net_spin_moment_μB_per_formula_unit": 0.0, "largest_atomic_spin_moment_μB": 1.24}, "structure": {"cell": {"a": 5.775, "b": 13.218, "c": 13.055}, "sites": [["Ba", "8f", 0, 0.0359, 0.3619], ["Ba", "8f", 0, 0.2391, 0.1101], ["Ru", "4a", 0, 0, 0], ["Ru", "8f", 0, 0.1225, 0.8516], ["O", "8e", 0.25, 0.3799, 0.25], ["O", "8f", 0, 0.0343, 0.1531], ["O", "8f", 0, 0.2346, 0.3541], ["O", "16g", 0.2308, 0.1113, 0.9624]], "relaxed_in": "PBE0", "starting_structure": "a calculated one from the Materials Project", "before_relaxation": {"space_group": "Cmce", "cell": {"a": 5.823, "b": 13.325, "c": 13.107}, "sites": [["Ba", "8f", 0, 0.0352, 0.3616], ["Ba", "8f", 0, 0.2403, 0.1118], ["Ru", "4a", 0, 0, 0], ["Ru", "8f", 0, 0.1233, 0.8515], ["O", "8e", 0.25, 0.3796, 0.25], ["O", "8f", 0, 0.034, 0.1518], ["O", "8f", 0, 0.2334, 0.353], ["O", "16g", 0.2308, 0.1099, 0.9651]]}}, "notes_on_the_results": {"notes": ["Relaxed Ba₄Ru₃O₁₀: space group Cmce, 34 atoms in the primitive cell, 14.65 Å³ per atom, 6.75 g/cm³", "Neighbours: Ba1 has 10 O at 2.63 to 2.94 Å. Ba2 has 10 O at 2.69 to 3.19 Å [1 more O at 3.36 Å]. Ru1 has 6 O (4 at 2.04 and 2 at 2.05 Å) and 2 Ru at 2.52 Å [RuO₆ octahedron, angles 81 to 99°]. Ru2 has 6 O at 1.89 to 2.07 Å and 1 Ru at 2.52 Å [RuO₆ octahedron, angles 85 to 95°]. O1 has 2 Ru at 1.96 Å (178° apart) and 4 Ba (2 at 2.91 and 2 at 2.98 Å). O2 and O4 have 2 Ru at 1.97 to 2.07 Å (76 to 78° apart) and 4 Ba at 2.69 to 2.94 Å. O3 has 1 Ru at 1.89 Å and 4 Ba (1 at 2.63, 2 at 2.93 and 1 at 3.19 Å). The shortest Ba–Ru distance is 3.44 Å and Ba–Ba 3.73 Å.", "Formation energy: −2.022 eV per atom, from bcc Ba (space group Im-3m), hcp Ru (space group P6_3/mmc) and O₂ molecules.", "Magnetism: antiferromagnetic, with no net moment. Spins are opposed in all of the Ru2–Ru2 pairs at 3.92 Å and in all at 5.05 Å. The spins form alternating (001) layers, 2.6 to 3.9 Å apart. The pairs that O bridges at over 140° are Ru–O–Ru at 3.92 Å (178°), all opposed. The moments within atomic spheres, whose radii are about 0.4 of each atom's shortest bond and so grow with it, are Ru2 ±1.24, O2 ±0.04, O3 ±0.16, O4 ±0.07 μB. r²SCAN searched the magnetic orders from 13 collinear starts, and its best with opposed spins was then relaxed in PBE0, as were parallel spins. In PBE0 it lies 37 meV per magnetic atom below them. On PBE0's own k-mesh, which can miss the band edges, the parallel state's gap is 1.13 eV, against this one's 2.40. In r²SCAN itself, the best order with opposed spins lies 25 meV per magnetic atom below parallel spins. The parallel state has little or no gap there.", "r²SCAN had relaxed the crystal to 14.78 Å³ per atom.", "Band gap (PBE0): 2.40 eV, direct, at Γ. On this structure r²SCAN's gap is 0.46 eV, from the zone-boundary point k = (0, 1, 0) to a point near k = (0.37, 0, 0), and its least direct gap is 0.48 eV. Here k is in the reciprocal axes of the conventional cell."]}, "run_times": {"this_calculation": ["The learned potential PET-MAD, first guess at the structure, which DFT may not use (34 atoms): 12 s on 4 vCPUs (AMD EPYC).", "r²SCAN single point, 15 runs (spin-polarised): from 14 s (34 atoms, 48 k-points, light settings) to 3.3 min (68 atoms, 54 k-points, light settings) on 16 vCPUs, summing to 12 min.", "r²SCAN single point, 7 runs: from 16 s (34 atoms, 48 k-points, light settings) to 3.0 min (34 atoms, 48 k-points, spin-polarised, light settings) on 4 vCPUs, summing to 9.5 min.", "r²SCAN relaxation, 2 runs (34 atoms, 80 k-points): 46 s (9 steps) and 76 s (spin-polarised, 10 steps) on 16 vCPUs (AMD EPYC).", "r²SCAN relaxation (34 atoms, 48 k-points, spin-polarised, 6 steps): 2.6 min on 4 vCPUs (Intel Xeon 6975P-C).", "PBE0 single point, 2 runs (34 atoms, 12 k-points, spin-polarised): 99 s to 3.2 min each on 16 vCPUs (AMD EPYC).", "PBE0 single point (34 atoms, 24 k-points, spin-polarised): 87 s on 32 vCPUs (AMD EPYC).", "PBEsol+U single point, 7 runs (34 atoms, 12 k-points, spin-polarised): 19 to 61 s each on 4 vCPUs, summing to 5.1 min.", "PBEsol+U search for the lowest filling of the orbitals, 2 runs (34 atoms, 12 k-points, spin-polarised, light settings): 9.6 to 20 min each on 4 vCPUs (Intel Xeon).", "PBEsol+U single point (34 atoms, 12 k-points, spin-polarised): 1.9 min on 4 vCPUs (Intel Xeon).", "PBE0 single point, 2 runs (34 atoms, 12 k-points, spin-polarised): 6.6 to 29 min each on 16 vCPUs.", "PBE0 relaxation, 2 runs (34 atoms, 12 k-points, spin-polarised): 7.9 min (6 steps) and 16 min (8 steps) on 16 vCPUs.", "r²SCAN single point with band energies, 2 runs (34 atoms, 80 k-points, spin-polarised): 83 s (bands at 31 k-points) and 2.1 min (bands at 72 k-points) on 16 vCPUs (Intel Xeon).", "PBE0 single point with band energies (34 atoms, 24 k-points, bands at 5 k-points, spin-polarised): 2.3 min on 32 vCPUs (AMD EPYC).", "Together these used 27 vCPU-hours."]}}